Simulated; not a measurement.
{"formula": "Na2LiCuBr5", "space_group": "Cmc2_1", "property": "orbital make-up of the electronic states", "method": {"name": "r²SCAN+U+rVV10 (U = 3 eV on Cu), with Löwdin's projections of the states", "program": "our DFT code", "known_error": "In our tests on eleven compounds of Cr to Ni, VASP's U, which acts on other orbitals than our DFT code's, gave the d states 1 to 9 points more of the valence edge, in one made the lowest empty state another band's, and moved the d states' centre up by up to 0.4 eV and the anion's p down by up to 0.6 in the five where those were compared, while another choice of orbitals often changes a share by 10 to 60% of itself."}, "notes": ["Our DFT code projects the states on free atoms' orbitals, made orthogonal by Löwdin's method, and our own script averages over energy, so counts and shares are approximate.", "A shell's centre is the mean energy of the middle 80% of its filled states, over all its element's atoms, and its marks are the means around their 10% and 90% points. Its count includes its share of the bonds, so a formally empty shell has one too.", "Energies are from the valence-band top, and states are counted down to −12 eV, or −17 for Br 4p. A shell may have gaps between its marks, so its centre is a mean and needn't be a level. Weight in a distant band can pull a mark far out, and the centre too.", "The U lowers the filled states of the shell that it acts on and raises the empty ones, so these figures depend on its size.", "The shares of the highest filled and the lowest empty state are means over any states that are degenerate with them. Those within 0.3 eV can differ, since a flatter band nearby can outweigh that state.", "The rest of the states lies in shells that aren't named, such as most elements' outer s, or in no orbital, as between the atoms. Most metals' empty p shells aren't projected on, so their neighbours' counts and shares take in part of that weight.", "These states are calculated without spin–orbit coupling, which would split Br 4p.", "The remaining notes are on the crystal's structure and ground state.", "In our tests on five chlorides and bromides, the gap in r²SCAN with a U was up to 1.5 eV too narrow.", "r²SCAN+U+rVV10 can choose the wrong magnetic order, or give one to a crystal that really has none."], "caution": "The crystal's structure or ground state is in some doubt; see the notes after the results.", "structure": {"cell": {"a": 3.987, "b": 19.348, "c": 11.326}, "sites": [["Na", "4a", 0, 0.0974, 0], ["Na", "4a", 0, 0.1137, 0.3611], ["Li", "4a", 0, 0.2284, 0.6825], ["Cu", "4a", 0, 0.4053, 0.1586], ["Br", "4a", 0, 0.0338, 0.7388], ["Br", "4a", 0, 0.3218, 0.3275], ["Br", "4a", 0, 0.3023, 0.0259], ["Br", "4a", 0, 0.3555, 0.6803], ["Br", "4a", 0, 0.5215, 0.4829]], "relaxed_in": "r²SCAN+U+rVV10 (U = 3 eV on Cu)", "starting_structure": "a calculated one from the Alexandria database"}, "values": {"filled_shells": {"Cu 3d": {"electrons_per_atom": 9.5, "centre_eV": -3.35, "lower_mark_eV": -4.4, "upper_mark_eV": -1.5}, "Br 4p": {"electrons_per_atom": 5.6, "centre_eV": -1.78, "lower_mark_eV": -3.7, "upper_mark_eV": -0.6}}, "shares_within_0.3_eV_of_the_valence_band_top_percent": {"Br 4p": 85, "Cu 3d": 14, "the rest": 1}, "shares_within_0.3_eV_of_the_conduction_band_bottom_percent": {"Br 4p": 57, "Cu 3d": 41, "the rest": 2}, "shares_of_the_highest_filled_state_percent": {"Br 4p": 87, "Cu 3d": 12, "the rest": 1}, "shares_of_the_lowest_empty_state_percent": {"Br 4p": 51, "Cu 3d": 44, "the rest": 5}}, "ground_state": {"method": "r²SCAN+U+rVV10", "program": "our DFT code", "energy_above_hull_meV_per_atom": 51, "magnetic_order": "antiferromagnetic"}, "notes_on_the_results": {"notes": ["The remaining notes are on the crystal's structure and ground state.", "The crystal's relaxation moved far from the starting structure.", "The electrons with a U may settle in several states, and this is the lowest that a search found in this cell."]}, "run_times": {"this_property": ["Our DFT code, r²SCAN+U+rVV10 single point with density of states (18 atoms, 192 k-points, 980-point k-mesh for the density of states, spin-polarised): 8.3 min on 16 vCPUs (Intel Xeon)."]}}